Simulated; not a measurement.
{"formula": "AgTeS", "space_group": "P1", "property": "electronic permittivity and Born charges", "method": {"name": "HSE06 perturbation theory, with the ions held, on the structure from r²SCAN+rVV10", "program": "dft", "known_error": "In our tests of HSE06 on 19 crystals without moments, the electronic permittivity was typically 2% from the measured one, and at worst 35% too low."}, "notes": ["The structure's stability wasn't tested in HSE06.", "The values leave out spin–orbit coupling.", "The remaining notes are on the crystal's structure and ground state.", "r²SCAN+rVV10 puts Cu's and Ag's filled d levels too high, so such a compound's gap is typically 0.6 to 1.1 eV too narrow, and can close."], "caution": "Some of these results are doubtful; see the notes after them.", "structure": {"cell": {"a": 4.841, "b": 5.374, "c": 6.514, "alpha": 83.49, "beta": 72.12, "gamma": 63.93}, "sites": [["Ag", "1a", 0, 0, 0], ["Ag", "1a", 0.344, 0.3621, 0.2244], ["Te", "1a", 0.0507, 0.4879, 0.8605], ["Te", "1a", 0.7117, 0.6742, 0.5048], ["S", "1a", 0.4895, 0.8399, 0.1662], ["S", "1a", 0.6002, 0.2688, 0.559]], "relaxed_in": "r²SCAN+rVV10", "starting_structure": "a calculated one from the Alexandria database"}, "values": {"electronic_permittivity": null, "refractive_index": null, "principal_refractive_indices": null, "birefringence": null, "reflectance_below_the_gap": null, "electronic_polarisability_Å3_per_formula_unit": null, "electronic_permittivity_tensor": null, "born_charges_e": null}, "ground_state": {"method": "r²SCAN+rVV10", "program": "dft", "energy_above_hull_meV_per_atom": 98, "magnetic_order": "none"}, "notes_on_the_results": {"notes": ["The numbers that follow are only as calculated, and are too unsure to count as results. The response to a field didn't converge with the k-points of our usual mesh, and no finer one was run.", "Electronic permittivity ε∞, with the ions held: principal values of 9.79, 10.56 and 16.63, with a mean of 12.32. Well below the gap and above the vibrations, the mean gives a refractive index of 3.511, and the birefringence is 0.949.", "Born charges in e, as means over directions: Ag1 +1.31 (principal values +0.93, +1.38 and +1.61), Ag2 +1.54 (principal values +1.03, +1.65 and +1.93), Te1 +0.06 (principal values −3.87, −0.85 and +4.88), Te2 +3.01 (principal values −0.55, +1.62 and +7.97), S1 −3.78 (principal values −6.25, −3.29 and −1.80), S2 −2.13 (principal values −3.12, −2.09 and −1.19).", "Where the gap without exact exchange is narrow or closed, as it is here, HSE06's electronic permittivity can be far off.", "The remaining notes are on the crystal's structure and ground state.", "In a separate calculation of its elastic constants at 0 K, a strain lowered the structure's energy, so it came out mechanically unstable. These values are for it undistorted.", "Started from a learned potential's guess instead, DFT relaxes the crystal into another form, with space group P1 and 23.85 Å³ per atom, which is 41 meV per atom lower, and which the energy above the hull doesn't count."]}, "run_times": {"this_property": ["HSE06 single point (6 atoms, 60 k-points): 25 s on 16 vCPUs (Intel Xeon).", "HSE06 DFPT permittivity and Born charges with their ground state (6 atoms, 60 k-points): 13 min on 16 vCPUs (Intel Xeon).", "Together these used 3.5 vCPU-hours."]}}